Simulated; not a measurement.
{"formula": "C16H18FNO2", "space_group": "C2", "property": "refractive index and optical absorption", "method": {"name": "r²SCAN+rVV10 by independent particles, moved to HSE06's gap, without excitons, local fields, phonons or spin–orbit coupling", "program": "dft", "known_error": "In our tests on three crystals of molecules or rare-gas atoms the refractive index was 6 to 9% too high, partly because their relaxed cells are denser than the measured ones."}, "notes": ["Local fields, which are strong in a molecule or a molecular ion, would lower the index most along its bonds, and can halve the birefringence, though they hardly changed a carbonate's.", "The onsets rest on HSE06's gap, which is too narrow in such crystals, and leave out excitons, which lower a real edge and so take back much of that error, or reverse it. In our two tests, that gap lay 0.3 and 0.4 eV above the measured edge of absorption.", "Coordinates of k are in the reciprocal axes of the conventional cell.", "The remaining notes are on the crystal's structure and ground state.", "In a crystal of molecules, the gap in r²SCAN+rVV10 was typically 35 to 45% narrower than by G₀W₀ in our tests."], "caution": "The crystal's structure or ground state is in some doubt; see the notes after the results.", "values": {"refractive_index_at_long_wavelengths": 1.67, "electronic_permittivity": 2.79, "refractive_index_at_589_nm": 1.7, "refractive_index_at_589_nm_by_polarisation": {"at 40° from c": 1.66, "at 44° from a": 1.68, "along b": 1.76}, "birefringence_at_long_wavelengths": 0.093, "birefringence_at_589_nm": 0.102, "abbe_number": 29, "onset_of_direct_absorption_at_1_per_μm_eV": 5.11, "onset_above_band_gap_eV": 0.05, "onset_of_direct_absorption_at_10_per_μm_eV": 5.33, "direct_absorption_at_589_nm_per_μm": 0, "efficiency_of_an_ideal_solar_cell_0.5_μm_thick_by_direct_absorption_percent": 0.0}, "structure": {"cell": {"a": 20.568, "b": 6.204, "c": 11.17, "beta": 93.62}, "sites": [["C", "4c", 0.0066, 0.0552, 0.2717], ["C", "4c", 0.0048, 0.9047, 0.8195], ["C", "4c", 0.0213, 0.6984, 0.1932], ["C", "4c", 0.045, 1, 0.3741], ["C", "4c", 0.0594, 0.6437, 0.296], ["C", "4c", 0.0722, 0.7948, 0.387], ["C", "4c", 0.1024, 0.5391, 0.5617], ["C", "4c", 0.1183, 0.743, 0.4941], ["C", "4c", 0.1239, 0.3947, 0.927], ["C", "4c", 0.1477, 0.5995, 0.9518], ["C", "4c", 0.1575, 0.2446, 0.8636], ["C", "4c", 0.1887, 0.065, 0.1871], ["C", "4c", 0.2082, 0.6538, 0.912], ["C", "4c", 0.1965, 0.2196, 0.2934], ["C", "4c", 0.2184, 0.3009, 0.8259], ["C", "4c", 0.2446, 0.5046, 0.8506], ["H", "4c", 0.0125, 0.5797, 0.1229], ["H", "4c", 0.0139, 0.216, 0.7377], ["H", "4c", 0.0333, 0.9493, 0.9006], ["H", "4c", 0.0547, 0.1179, 0.4446], ["H", "4c", 0.0525, 0.5458, 0.5892], ["H", "4c", 0.0808, 0.4844, 0.303], ["H", "4c", 0.1083, 0.3972, 0.5056], ["H", "4c", 0.1193, 0.8808, 0.5553], ["H", "4c", 0.1202, 0.7104, 0.0039], ["H", "4c", 0.1372, 0.0855, 0.8465], ["H", "4c", 0.1352, 0.5215, 0.642], ["H", "4c", 0.1624, -0.0792, 0.2126], ["H", "4c", 0.1609, 0.1457, 0.1138], ["H", "4c", 0.1883, 0.6013, 0.3872], ["H", "4c", 0.1981, 0.8745, 0.415], ["H", "4c", 0.2284, 0.8124, 0.9313], ["H", "4c", 0.2209, 0.6928, 0.5199], ["H", "4c", 0.2466, 0.1807, 0.7815], ["O", "4c", 0.2087, 0.1362, 0.3963], ["O", "4c", 0.1929, 0.4173, 0.2733], ["N", "4c", 0.1856, 0.7246, 0.4512], ["F", "4c", 0.0658, 0.3369, 0.9686]], "relaxed_in": "r²SCAN+rVV10", "starting_structure": "a measured one from the Crystallography Open Database"}, "ground_state": {"method": "r²SCAN+rVV10", "program": "dft", "energy_above_hull_meV_per_atom": 165, "magnetic_order": "none"}, "notes_on_the_results": {"notes": ["Every transition is moved up by 0.93 eV, which makes the least direct gap 5.11 eV, as in HSE06. The band gap in HSE06 is 5.06 eV, and without phonons nothing is absorbed between the two.", "The transition across r²SCAN+rVV10's least direct gap, at the zone-boundary point k = (1, 0, 0), is weak: its Kane energy 2|p|²/m is 0.14 eV, as a mean over polarisations. That is summed over the 2 transitions within about 0.03 eV of the lowest. The first transition at that point whose mean Kane energy is 1 eV or more lies 0.61 eV higher.", "The polarisations' onsets lie close together: their spread, from where one reaches 1 per μm to where all do, is 0.02 eV.", "Up to 12 eV, the mean ε₂, smoothed by 0.1 eV, has peaks of 5.7 at 6.1 eV and 1.2 at 8.0 eV.", "The remaining notes are on the crystal's structure and ground state.", "The crystal's relaxation moved far from the starting structure.", "Its volume ends 10% smaller and its cell's c ends 10% shorter than in the measured structure from which it began. The calculation leaves out thermal and zero-point expansion."]}, "run_times": {"this_property": ["HSE06 single point with band energies (76 atoms, 9 k-points, bands at 6 k-points): 2.5 min on 16 vCPUs (Intel Xeon).", "r²SCAN+rVV10 single point with independent-particle optics (76 atoms, 24 k-points, 12-point k-mesh for the optics, 283 bands, k·p interpolation between the k-points): 71 s on 16 vCPUs (AMD EPYC).", "r²SCAN+rVV10 single point with independent-particle optics (76 atoms, 24 k-points, 1 k-point for the optics, 112 empty bands): 50 s on 16 vCPUs (AMD EPYC).", "Together these used 72 vCPU-minutes."]}}